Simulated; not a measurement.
{"formula": "RuSi", "space_group": "P2_13", "property": "a dopant's or impurity's charge states, levels and formation energy", "of": {"defect": "P on Si's site"}, "series": ["Guests on Si's site in RuSi (P2_13)", "P on Si's site in different crystals"], "results": {"r²SCAN": {"method": {"name": "r²SCAN supercell at one k-point, searched from several starting structures in PBEsol, corrected for its size, and set against HSE06's band edges, with the energies of the states that are stable or nearly so from a larger supercell of 160 atoms at four k-points", "program": "VASP 6.6.1 for the supercells and the alignment of the band edges, and our DFT code for the host's permittivities, gap in HSE06 and competing phases, with our own scripts for the search, the relaxations and the size correction", "known_error": "As it's run here, 16 levels of single donors were 0.12 eV from measured ones on average, or 39% of their mean depth. It gave no value for 4 more, which may be the harder ones. For impurities of all sorts it missed our pass mark in Ge, since it lacked over a fifth of the levels and it often mistook the change from one guest to another: 29 levels were 24% of the gap off on average, and mostly too high. The tests of the method as it's run here weren't blind: the calculation, and our rules for which values count, were refined after results on those cases had been seen, though nothing was fitted to them. With earlier builds and no larger supercell, a blind test missed our pass mark on 20 donors, whose depths were 0.15 eV from measured ones on average (75% of the mean depth). Formation energies were checked only for 8 interstitial 3d metals in Si, and were 0.43 eV (16%) from measured ones on average, and mostly too low.", "formation_energies": "They are VASP's, all lowered by 0.01 eV, which is our DFT code's difference from it on single points at a charge of +1, each with its own elements. That is because VASP's PAW files here are lighter."}, "values": {"host_band_gap_in_HSE06_eV": 0.74, "stable_charges": [1, 0], "further_charges_may_be_stable": true, "transition_levels": [{"charges": "+1/0", "rests_on": "a hydrogen-like model with r²SCAN's band mass", "above_valence_band_eV": 0.73, "below_conduction_band_eV": 0.01, "kind": "shallow donor"}], "formation_energy_with_fermi_level_at_valence_band_top_eV": {"+1": 0.06, "0": 0.79}, "formation_energy_with_fermi_level_in_mid_gap_eV": 0.43, "growth_for_these_energies": {"favours_the_defect": "most", "chemical_potentials_from_elements_at_0_K_eV": {"P": -0.76, "Si": -0.77}, "in_equilibrium_with": ["solid Ru₂SiP from our own calculations"]}}, "bader_charges": {"method": "Bader's partition of r²SCAN's density in our DFT code, on VASP's structures and spins, in units of e. They are usually much smaller than formal charges.", "by_the_cell's_charge": {"+1": {"guest": -0.16, "atom_that_it_replaces": 0.77, "nearest_neighbours": [{"element": "Ru", "count": 7, "mean_charge": -0.61, "in_the_perfect_crystal": -0.77}]}}}, "second_code": {"method": "Our DFT code repeated the stable states in r²SCAN as single points on VASP's structures and spins, with its own PAW files and its own energies of the elements. It then searched each for a lower electronic state, with the spin free and the atoms held. The structures, the band edges, any change in a larger supercell and any hydrogen-like estimate are taken from the first calculation, so those aren't checked.", "formation_energy_from_the_elements_in_mid_gap": {"VASP_eV": 0.45, "dft_eV": 0.44, "difference_as_percent": -2.2}, "search_by_charge": {"+1": "It found no state more than 0.05 eV lower."}}}, "HSE06": {"method": {"name": "HSE06 supercell at one k-point, with the atoms relaxed from where r²SCAN left them after a search in PBEsol, and corrected for its size, with r²SCAN's changes of energy in a larger supercell of 160 atoms at four k-points", "program": "Our DFT code, after the semilocal runs in VASP 6.6.1, with our own scripts for the search, the relaxations and the size correction", "known_error": "As it's run here, 19 levels of single donors were 0.10 eV from measured ones on average, or 32% of their mean depth. It gave no value for 1 more, which may be the harder ones. For impurities of all sorts it missed our pass mark in Ge, since it lacked over a fifth of the levels and it often mistook the change from one guest to another: 30 levels were 24% of the gap off on average, and mostly too high. The tests of the method as it's run here weren't blind: the calculation, and our rules for which values count, were refined after results on those cases had been seen, though nothing was fitted to them. With an earlier build of VASP, no larger supercell and the atoms held, a blind test missed our pass mark on 20 donors, whose depths were 0.13 eV from measured ones on average (59% of the mean depth)."}, "values": {"host_band_gap_eV": 0.74, "stable_charges": [1, 0], "further_charges_may_be_stable": true, "transition_levels": [{"charges": "+1/0", "above_valence_band_eV": 0.51, "below_conduction_band_eV": 0.23, "doubt": "One of its states may have a widely spread carrier, so it is less sure"}]}}, "DD-RSH-CAM": {"method": {"name": "DD-RSH-CAM supercell at one k-point, with the atoms relaxed from where r²SCAN left them after a search in PBEsol, and corrected for its size, with r²SCAN's changes of energy in a larger supercell of 160 atoms at four k-points", "program": "Our DFT code, after the semilocal runs in VASP 6.6.1, with our own scripts for the search, the relaxations and the size correction", "known_error": "As it's run here, 20 levels of single donors were 0.15 eV from measured ones on average, or 50% of their mean depth, and mostly too deep. For impurities of all sorts it missed our pass mark in Ge, since it lacked over a fifth of the levels and it often mistook the change from one guest to another: 30 levels were 23% of the gap off on average, and mostly too high. The tests of the method as it's run here weren't blind: the calculation, and our rules for which values count, were refined after results on those cases had been seen, though nothing was fitted to them. With an earlier build of VASP, no larger supercell and the atoms held, a blind test missed our pass mark on 17 donors, whose depths were 0.19 eV from measured ones on average (79% of the mean depth)."}, "values": {"host_band_gap_eV": 0.47, "stable_charges": [1, 0], "further_charges_may_be_stable": true, "transition_levels": [{"charges": "+1/0", "above_valence_band_eV": 0.3, "below_conduction_band_eV": 0.16, "doubt": "One of its states may have a widely spread carrier, so it is less sure"}]}}}, "agreement": "The functionals r²SCAN, HSE06 and DD-RSH-CAM agree that this defect can turn positive (a donor level), and that it is stable at a charge of +1 and 0. A level counts here however deep it is, and needn't dope the crystal. Further charges may be stable in each. The one level that can be compared is (+1/0): r²SCAN, HSE06 and DD-RSH-CAM put it 99%, 69% and 64% of the way up their gaps, and differ by 35% of the gap. In r²SCAN it is taken as shallow, with a hydrogen-like model's depth. These results aren't independent: the hybrids start from r²SCAN's structures and spins, or from each other's, and try no other charge, and r²SCAN takes HSE06's band edges.", "formation_energy_from_the_elements_in_mid_gap": {"about": "The guest comes from its element at 0 K, and any atom that it replaces returns to its own, so no compound limits their chemical potentials. The Fermi level is in the middle of HSE06's gap, and each method has its own lowest charge there. The elements have r²SCAN's structures and magnetic orders in each method, but for weak moments and moves worth under 0.05 eV, and any change that r²SCAN found in a larger supercell is added in each. Unless it's noted otherwise, the r²SCAN and rev-vdW-DF2 values are VASP's, shifted by our DFT code's difference from it on single points in r²SCAN. The HSE06 value comes from the same code and supercells as its levels, with no dispersion forces. The rev-vdW-DF2 value comes from single points in VASP on r²SCAN's structures and spins, at each charge within 0.5 eV of the lowest in r²SCAN. HSE06's and rev-vdW-DF2's formation energies haven't been checked against measurements.", "r²SCAN": {"program": "VASP, shifted towards our DFT code", "charge": 1, "energy_eV": 0.44}, "HSE06": {"program": "our DFT code", "charge": 1, "energy_eV": 0.59, "by_charge_with_fermi_level_at_valence_band_top_eV": {"+1": 0.22, "0": 0.72}}, "rev-vdW-DF2": {"program": "VASP, shifted towards our DFT code", "charge": 1, "energy_eV": 0.4}, "agreement": {"on_the_sign": "they agree", "spread_eV": 0.19, "spread_as_percent_of_the_mean_size": 40}}, "explaining_quantities": {"about": "These are for the first supercell, and the charges that came out stable, except those whose energy is only an estimate. Each functional relaxes from the last one's structure, and stops once it's predicted to gain under 8 meV more (16 in r²SCAN, after its first step), so distances may be a few hundredths of an Å off its own minimum, or still the last one's. One k-point can split bonds that should be equal, by as much as 6% for a soft centre in a narrow gap, and so a splitting of that size doesn't show a real distortion. A guest's move off its site may be false too. Orbitals are Kohn–Sham ones at the supercell's one k-point, which misses the band edges, and count from that functional's own valence-band top with no correction for the cell's charge, so they aren't transition levels. The nearest atoms needn't all be bonded.", "host_band_edges_on_r²SCAN's_structure_with_the_mean_potentials_aligned": {"r²SCAN": {"valence_band_top_eV": 0.0, "conduction_band_bottom_eV": 0.29}, "HSE06": {"valence_band_top_eV": -0.31, "conduction_band_bottom_eV": 0.43}}, "host_static_permittivity_in_r²SCAN_principal_values": [49.6, 49.6, 49.6], "r²SCAN": {"moments_and_shares": "within VASP's atomic spheres", "nearest_atoms_of_the_replaced_atom_Å": {"Ru": [2.38, 2.41, 2.41, 2.42, 2.69, 2.69, 2.69], "Si": [2.92, 2.92, 2.93, 2.93, 2.93]}, "by_charge": {"+1": {"no_atom_moved_in_this_functional": true, "nearest_atoms_Å": {"Ru": [2.33, 2.33, 2.34, 2.35, 2.71, 2.72, 2.72], "Si": [2.95, 2.95, 2.96, 2.97, 2.98]}, "guest_off_its_site_Å": 0.05, "largest_move_of_a_host_atom_Å": 0.1, "the_cell's_moment_μB": 0, "highest_filled_orbital": {"eV": -0.1, "percent_on_the_guest": 0}, "lowest_empty_orbital": {"eV": 0.27, "percent_on_the_guest": 0}}}}, "HSE06": {"moments_and_shares": "Hirshfeld's and Voronoi's, in our DFT code", "nearest_atoms_of_the_replaced_atom_Å": {"Ru": [2.37, 2.4, 2.4, 2.41, 2.7, 2.71, 2.71], "Si": [2.92, 2.92, 2.93, 2.93, 2.93]}, "by_charge": {"+1": {"no_atom_moved_in_this_functional": true, "nearest_atoms_Å": {"Ru": [2.31, 2.33, 2.33, 2.34, 2.73, 2.74, 2.74], "Si": [2.95, 2.95, 2.96, 2.97, 2.98]}, "guest_off_its_site_Å": 0.05, "largest_move_of_a_host_atom_Å": 0.1, "the_cell's_moment_μB": 0, "highest_filled_orbital": {"eV": -0.18, "percent_on_the_guest": 1}, "lowest_empty_orbital": {"eV": 0.73, "percent_on_the_guest": 0}}, "0": {"nearest_atoms_Å": {"Ru": [2.3, 2.32, 2.33, 2.33, 2.74, 2.76, 2.76], "Si": [2.94, 2.95, 2.96, 2.97, 2.98]}, "guest_off_its_site_Å": 0.06, "largest_move_of_a_host_atom_Å": 0.12, "the_cell's_moment_μB": 1, "moment_on_the_guest_μB": 0.0, "highest_filled_orbital": {"eV": 0.28, "percent_on_the_guest": 0}, "lowest_empty_orbital": {"eV": 0.74, "percent_on_the_guest": 0}}}}, "DD-RSH-CAM": {"moments_and_shares": "Hirshfeld's and Voronoi's, in our DFT code", "nearest_atoms_of_the_replaced_atom_Å": {"Ru": [2.38, 2.41, 2.41, 2.41, 2.69, 2.7, 2.7], "Si": [2.92, 2.92, 2.93, 2.93, 2.93]}, "by_charge": {"+1": {"no_atom_moved_in_this_functional": true, "nearest_atoms_Å": {"Ru": [2.32, 2.33, 2.33, 2.34, 2.72, 2.73, 2.73], "Si": [2.95, 2.96, 2.96, 2.97, 2.98]}, "guest_off_its_site_Å": 0.05, "largest_move_of_a_host_atom_Å": 0.1, "the_cell's_moment_μB": 0, "highest_filled_orbital": {"eV": -0.12, "percent_on_the_guest": 1}, "lowest_empty_orbital": {"eV": 0.45, "percent_on_the_guest": 0}}, "0": {"nearest_atoms_Å": {"Ru": [2.31, 2.33, 2.33, 2.34, 2.73, 2.75, 2.75], "Si": [2.94, 2.95, 2.96, 2.97, 2.98]}, "guest_off_its_site_Å": 0.06, "largest_move_of_a_host_atom_Å": 0.13, "the_cell's_moment_μB": 1, "moment_on_the_guest_μB": 0.0, "highest_filled_orbital": {"eV": 0.18, "percent_on_the_guest": 0}, "lowest_empty_orbital": {"eV": 0.46, "percent_on_the_guest": 0}}}}}, "structure": {"host": {"relaxed_in": "r²SCAN", "relaxed_by": "our DFT code", "cell": {"a": 4.705}, "sites": [["Ru", "4a", 0.1206, 0.1206, 0.1206], ["Si", "4a", 0.4124, 0.4124, 0.4124]], "starting_structure": "a calculated one from the Materials Project"}, "defect_in_r²SCAN": {"supercell_vectors_Å": [[0.0, -4.705, -9.41], [-9.41, 0.0, 4.705], [-4.705, 9.41, 0.0]], "the_16_nearest_atoms_from_the_guest_by_charge_Å": {"+1": [["Ru", -1.34, -1.35, -1.34], ["Ru", 2.14, 0.93, -0.18], ["Ru", -0.17, 2.13, 0.95], ["Ru", 0.95, -0.19, 2.14], ["Ru", -2.54, 0.94, -0.17], ["Ru", 0.96, -0.18, -2.54], ["Ru", -0.16, -2.54, 0.97], ["Si", 0.82, 2.35, -1.58], ["Si", -1.59, 0.81, 2.36], ["Si", 2.35, -1.6, 0.82], ["Si", -1.56, 0.82, -2.39], ["Si", 0.83, -2.4, -1.56], ["Si", -2.39, -1.58, 0.83], ["Ru", -1.39, 3.28, -1.4], ["Ru", 3.29, -1.41, -1.39], ["Ru", -1.4, -1.4, 3.3]]}}}, "notes": {"on all the methods": ["Charges from +1 to −1 were calculated, in a supercell of 72 atoms whose images lie 10.5 Å apart. There, at one mean-value k-point, away from Γ, VASP relaxed 15 defect structures with PBEsol, and then, with r²SCAN, the best at each charge that the defect held. A relaxation stops, often at its first step in the second functional, once it is predicted to gain under 4 meV more in the first or 8 meV in the second (16 after its first step), and that gain is counted. One that runs out of steps may have up to 50 meV left. The size correction (after Kumagai and Oba) uses a static permittivity of 50. Across a direct gap of only 0.43 eV that permittivity may be too large, and so the correction too small. Of the structures in PBEsol, 4 began from random distortions, at a charge of +1. Where PBEsol left other forms near the best there, the lowest few were relaxed in r²SCAN too. That stage found no clearly lower state that is counted.", "Only the nearest neighbours are listed, so longer bonds may be left out.", "Every value leaves out spin–orbit coupling, which in r²SCAN narrows the host's gap by 0.07 eV (25%).", "The host was relaxed with its symmetry kept. On a coarser k-mesh that both codes took, VASP's gap with the supercell's PAW files differs from our DFT code's in HSE06 by −0.002 eV (−0.3%), and in DD-RSH-CAM by −0.002 eV (−0.4%).", "DD-RSH-CAM's share of exact exchange comes from the electronic permittivity in r²SCAN, and wasn't made self-consistent. Fitted to the screening in the random-phase approximation on r²SCAN's bands, its inverse range is 1.54 Å⁻¹.", "The search can still miss a lower structure. In 91 settled defects of a random sample, twelve further random starting structures at each charge that they held lowered the least energy at some Fermi level by over 0.1 eV in 11, in r²SCAN's first supercell. The median of those falls was 0.4 eV (17% of the gap), and the largest 1.9 eV. Counting unstable charges too, 27 of 424 states fell by over 0.1 eV. This record's values include no such further random structures.", "To scale any error here, 0.1 eV is 13% of this crystal's gap in HSE06. The tests and other runs of ours that the methods' notes cite mostly used earlier builds of the programs."], "on r²SCAN": ["Aligned by the mean electrostatic potential, HSE06's valence-band top lies 0.31 eV below r²SCAN's, and its conduction-band bottom 0.14 eV above r²SCAN's, whose gap is 0.29 eV with the supercell's settings. Unless it is said below, a deep level stays put while those edges move, so its depth changes by that edge's shift.", "With r²SCAN, VASP also relaxed the states that are stable or nearly so in a larger supercell, of 160 atoms whose images lie 14.1 Å apart, and corrected them likewise. That changed their energies by +0.01 eV at +1. In that cell they and the perfect crystal were last relaxed with four k-points in place of one, which by itself changed their energies by up to 0.01 eV. The results include those changes, while the structures are the first cell's. Any other charge takes the change of the nearest one that was repeated. Counting from the valence-band top, the first cell alone gave (+1/0) shallow, about 0.011 eV from the conduction-band bottom by a hydrogen-like model.", "The level (+1/0) is shallow: no deeper state of its electron was found by a search that began in PBEsol, and a hydrogen-like model with a calculated band mass of 2 free-electron masses binds it by roughly 0.011 eV.", "At a charge of +1, it has 7 Ru at 2.33 to 2.72 Å, where Si had 7 Ru at 2.38 to 2.70 Å.", "At a charge of −1 the extra electrons spread widely from each of the search's usual starting structures that settled in PBEsol, whose conduction band lies too low. So four distorted starting structures were relaxed again at a k-point where that band lies 0.09 eV higher. None gave a settled structure with those electrons localised in the gap. A DX centre isn't ruled out.", "The chemical potentials rest on energies at 0 K in r²SCAN, by our DFT code, of the elements, the host and any competing phases, each relaxed within its symmetry and searched for lower magnetic states in small cells. Those phases were picked from lists of known and predicted crystals by earlier calculations and learned potentials' estimates, so one may have been missed. Unmeasured cells that seem to be only the host with a little of the guest weren't counted.", "The formation energy depends only on the difference between the two chemical potentials, and other pairs may give the same.", "The potentials depend on a compound of which our lists have no measured structure. If it isn't really so stable, the defect would usually cost less."], "on HSE06": ["Our DFT code then relaxed the perfect cell and two of the defect's structures in HSE06, on the same lattice. The perfect cell's atoms moved by up to 0.02 Å, which gained 0.09 eV, and the defect's structures were given the same moves beforehand. The valence-band top and the gap of 0.74 eV are HSE06's by our DFT code for the crystal's own cell, whose atoms were relaxed likewise, but on a k-mesh and with its symmetry kept. That hardly changed the gap.", "A carrier that is widely spread in r²SCAN isn't shown to be localised in the hybrid. Such an electron's level is less sure.", "At each structure's end our DFT code searched for a lower electronic state, with the net spin free. The atoms were held in that search, so it can miss a state that is lower only once they have moved. For the states that count it found none more than 0.03 eV lower.", "With r²SCAN, VASP also relaxed the states that are stable or nearly so in a larger supercell, of 160 atoms whose images lie 14.1 Å apart, and corrected them likewise. That changed their energies by +0.01 eV at +1. In that cell they and the perfect crystal were last relaxed with four k-points in place of one, which by itself changed their energies by up to 0.01 eV. HSE06 wasn't run in that cell, and its energies at those charges are given the same changes. Any other charge takes the change of the nearest one that was repeated.", "As the Fermi level rises through the gap, the defect's charge goes from +1 to 0. (+1/0) lies 0.51 eV above the valence-band top and 0.23 eV below the conduction-band bottom. No negative state was found to be stable in the gap.", "Counting from the valence-band top, the study from r²SCAN's energies, in the same gap, has (+1/0) shallow, about 0.011 eV from the conduction-band bottom by a hydrogen-like model.", "At a charge of +1, it has 7 Ru at 2.31 to 2.74 Å, where Si had 7 Ru at 2.36 to 2.72 Å. At a charge of 0, with one unpaired electron and 64% of the atoms' spin on seven Ru, it has 7 Ru at 2.30 to 2.76 Å, where Si had 7 Ru at 2.36 to 2.72 Å.", "The defect's own relaxation in HSE06 gained 0.00 eV at +1 and 0.02 eV at 0.", "The following capture's numbers are only for information, and aren't settled, since a carrier has a wide orbital, which so small a cell confines. At a charge of 0 the defect can capture a hole from the valence-band top, which frees 0.51 eV. The atoms then move, by 0.8 amu^½ Å in mass-weighted distance, and give 0.07 eV to phonons, so the emission peaks at 0.44 eV. They relax too little within the cell for the phonons' energy to be told from noise, but by a classical estimate the band is 0.14 eV wide at half its height at 300 K. As it came, that energy is 35 meV, for a Huang–Rhys factor of 2.0, which is only for information. The two states' parabolas cross 0.69 eV up, which is the classical barrier to capture without light. Any error in HSE06's gap passes into these energies.", "At a charge of −1 the extra electrons spread widely from each of the search's usual starting structures that settled in PBEsol, whose conduction band lies too low. So four distorted starting structures were relaxed again at a k-point where that band lies 0.09 eV higher. None gave a settled structure with those electrons localised in the gap. A DX centre isn't ruled out."], "on DD-RSH-CAM": ["Our DFT code then relaxed the perfect cell and two of the defect's structures in DD-RSH-CAM, on the same lattice. The perfect cell's atoms moved by up to 0.01 Å, which gained 0.03 eV, and the defect's structures were given the same moves beforehand. The valence-band top and the gap of 0.47 eV are DD-RSH-CAM's by our DFT code for the crystal's own cell, whose atoms were relaxed likewise, but on a k-mesh and with its symmetry kept. That hardly changed the gap. DD-RSH-CAM's share of exact exchange falls from 100% at short range to 3% at long range, which is the inverse of the crystal's electronic permittivity, and is half way between at 0.3 Å. Where a band edge is made of d levels whose shell isn't full, DD-RSH-CAM's gap can be far too wide: by 1 to 3 eV in the monoxides from MnO to NiO (Liu et al., 2020, J. Phys.: Condens. Matter 32, 015502). In our tests it is 0.7 eV too wide in TiO₂, whose shell is empty, and in LiCoO₂, whose cobalt has no moment, it is 6.5 eV where HSE06 gives 4.2.", "A carrier that is widely spread in r²SCAN isn't shown to be localised in the hybrid. Such an electron's level is less sure.", "At each structure's end our DFT code searched for a lower electronic state, with the net spin free. The atoms were held in that search, so it can miss a state that is lower only once they have moved. For the states that count it found none more than 0.03 eV lower.", "With r²SCAN, VASP also relaxed the states that are stable or nearly so in a larger supercell, of 160 atoms whose images lie 14.1 Å apart, and corrected them likewise. That changed their energies by +0.01 eV at +1. In that cell they and the perfect crystal were last relaxed with four k-points in place of one, which by itself changed their energies by up to 0.01 eV. DD-RSH-CAM wasn't run in that cell, and its energies at those charges are given the same changes. Any other charge takes the change of the nearest one that was repeated.", "As the Fermi level rises through the gap, the defect's charge goes from +1 to 0. (+1/0) lies 0.30 eV above the valence-band top and 0.16 eV below the conduction-band bottom. No negative state was found to be stable in the gap.", "Counting from the valence-band top, the study from r²SCAN's energies, in HSE06's gap of 0.7 eV, has (+1/0) shallow, about 0.011 eV from the conduction-band bottom by a hydrogen-like model.", "At a charge of +1, it has 7 Ru at 2.32 to 2.73 Å, where Si had 7 Ru at 2.37 to 2.71 Å. At a charge of 0, with one unpaired electron, it has 7 Ru at 2.31 to 2.75 Å, where Si had 7 Ru at 2.37 to 2.71 Å.", "The defect's own relaxation in DD-RSH-CAM gained 0.00 eV at +1 and 0.01 eV at 0.", "The following capture's numbers are only for information, and aren't settled, since a carrier has a wide orbital, which so small a cell confines. At a charge of 0 the defect can capture a hole from the valence-band top, which frees 0.30 eV. The atoms then move, by 0.7 amu^½ Å in mass-weighted distance, and give 0.05 eV to phonons, so the emission peaks at 0.25 eV. They relax too little within the cell for the phonons' energy to be told from noise, but by a classical estimate the band is 0.12 eV wide at half its height at 300 K. As it came, that energy is 33 meV, for a Huang–Rhys factor of 1.4, which is only for information. The two states' parabolas cross 0.34 eV up, which is the classical barrier to capture without light. Any error in DD-RSH-CAM's gap passes into these energies.", "At a charge of −1 the extra electrons spread widely from each of the search's usual starting structures that settled in PBEsol, whose conduction band lies too low. So four distorted starting structures were relaxed again at a k-point where that band lies 0.09 eV higher. None gave a settled structure with those electrons localised in the gap. A DX centre isn't ruled out."]}, "run_times": ["HSE06 single point, with a search for lower states, in our DFT code, 2 runs (72 atoms): 169 to 328 s each on 8 vCPUs (AMD EPYC, Intel Xeon).", "HSE06 relaxation, with a search for lower states, in our DFT code, 3 runs (72 atoms): 187 to 1,629 s each on 8 vCPUs (AMD EPYC, Intel Xeon).", "HSE06 band edges of the host in our DFT code (8 atoms): 9 s on 16 vCPUs (AMD EPYC).", "HSE06 relaxation of the host's own cell in our DFT code (8 atoms): 15 s on 8 vCPUs (AMD EPYC).", "HSE06 band edges of the host in our DFT code (8 atoms): 16 s on 8 vCPUs (Intel Xeon).", "DD-RSH-CAM single point, with a search for lower states, in our DFT code, 2 runs (72 atoms): 173 to 441 s each on 8 vCPUs (AMD EPYC, Intel Xeon).", "DD-RSH-CAM relaxation, with a search for lower states, in our DFT code, 3 runs (72 atoms): 166 to 2,324 s each on 8 vCPUs (AMD EPYC, Intel Xeon).", "DD-RSH-CAM band edges of the host in our DFT code (8 atoms): 11 s on 16 vCPUs (AMD EPYC).", "DD-RSH-CAM relaxation of the host's own cell in our DFT code (8 atoms): 20 s on 8 vCPUs (AMD EPYC).", "DD-RSH-CAM band edges of the host in our DFT code (8 atoms): 23 s on 8 vCPUs (AMD EPYC).", "HSE06 single point of a reference in our DFT code, 2 runs (2 to 4 atoms): 9 to 50 s each on 8 vCPUs (AMD EPYC, Intel Xeon).", "r²SCAN single point, with a search for lower states, in our DFT code, 2 runs (72 atoms): 92 to 452 s each on 8 vCPUs (AMD EPYC, Intel Xeon).", "r²SCAN single point of a reference in our DFT code, 2 runs (2 to 4 atoms): 3 to 4 s each on 8 vCPUs (AMD EPYC)."]}